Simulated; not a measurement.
{"formula": "Li3CeY2S6", "space_group": "C2/m", "property": "magnetic ordering temperature, exchange couplings and magnons", "method": {"name": "r²SCAN fit to collinear orders' energies, with a classical Monte Carlo", "program": "The DFT code and UppASD 6.0.2", "known_error": "Our tests had too few crystals with such spins to give its error."}, "notes": ["These values belong to the calculated collinear order, which may well not be the real one, and another order would have others.", "The couplings are from the energies of collinear orders, with the relaxed crystal held. 10 runs were made, in cells of up to 24 atoms. The k-meshes have 40 to 50 points.", "The Curie–Weiss temperature is much rougher than an ordering temperature, and can have the wrong sign where couplings compete.", "With the same couplings, quantum spins S would have mean-field and Curie–Weiss temperatures (S + 1)/S times as large as these classical ones.", "The remaining notes are on the crystal's structure and ground state.", "r²SCAN leaves the 4f electron of trivalent Ce at the Fermi level, which can make an insulator a metal. A partly filled 4f shell has several states in r²SCAN, and a calculation can end in one that is up to 0.1 eV per atom above the lowest.", "Beside the open 4f shell of trivalent Ce, Eu or Yb, the gap in r²SCAN usually opens at the 4f levels, and was 4 to 8 times too narrow in our tests on five oxides.", "r²SCAN can choose the wrong magnetic order, or give one to a crystal that really has none."], "caution": "Some of these results are doubtful; see the notes after them.", "values": {"curie_temperature_K": null}, "structure": {"cell": {"a": 6.883, "b": 11.937, "c": 6.59, "beta": 110.19}, "sites": [["Li", "2a", 0, 0, 0], ["Li", "4g", 0, 0.3266, 0], ["Ce", "2d", 0, 0.5, 0.5], ["Y", "4h", 0, 0.1662, 0.5], ["S", "4i", 0.2397, 0, 0.7524], ["S", "8j", 0.2455, 0.1718, 0.2492]], "relaxed_in": "r²SCAN", "starting_structure": "a calculated one from the Alexandria database"}, "ground_state": {"method": "r²SCAN", "program": "dft", "energy_above_hull_meV_per_atom": 17, "magnetic_order": "ferromagnetic", "kind_of_order_is_decided_in_this_method": false}, "notes_on_the_results": {"notes": ["Those differ slightly, which adds to the error of any difference between the runs, and can by itself fail a check.", "Because of the f moments of Ce, none of the figures below is given as a value.", "They are fitted to E = −Σ J e·e over pairs of unit vectors, so a positive J favours parallel spins. There are 5 couplings, out to 8.7 Å, which take in those of longer bonds. They have as many terms as there are energies, so nothing tests the fit. The spins are Ce 1.0 μB, by the orders' net moments. Spin–orbit coupling is left out, and the functional describes the f moments of Ce badly, so what follows may be far from the truth.", "The chief couplings in meV, each with the first atom's number of such neighbours: Ce–Ce +0.02 (2 at 6.59 Å), +0.11 (2 at 6.89 Å), +0.10 (4 at 6.89 Å), −0.01 (2 at 7.71 Å), 0.00 (4 at 8.67 Å).", "All of one atom's couplings add up to: Ce +0.65 meV.", "In the model this order is stable against every small turn, so no spiral, canting or other order lies lower.", "In a classical Monte Carlo (UppASD) it orders at 1.6 K, against 2.5 K in mean field. The Curie–Weiss temperature is +2.5 K for these classical spins.", "Magnons, by UppASD's linear spin-wave theory without anisotropy: their band is 2.0 meV wide, and the stiffness D of ħω = Dq² is 5.9 meV Å², the geometric mean of three principal values that run from 0.91 to 15. That is an exchange stiffness A of 0.01 pJ/m.", "The remaining notes are on the crystal's structure and ground state.", "The magnetic order is undecided, since the lowest states are too close to rank with confidence."]}, "run_times": {"this_property": ["r²SCAN single point, 6 runs (24 atoms, 40 k-points, spin-polarised): 9 to 17 s each on 16 vCPUs (AMD EPYC), summing to 82 s.", "r²SCAN single point, 4 runs (24 atoms, spin-polarised): from 12 s (48 k-points) to 18 s (50 k-points) on 16 vCPUs (AMD EPYC), summing to 54 s.", "UppASD, classical Heisenberg Monte Carlo temperature scan with the model's ground state and spin waves (1 spin and 7 couplings per cell, supercells of some thousands of spins): 16 s on 16 vCPUs (Intel Xeon).", "Together these used 41 vCPU-minutes."]}}